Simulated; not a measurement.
{"series": "Core levels after a step on Ge(100)-(2×1), with one OH and one H on each dimer, and every OH on the same side of the row: a precursor of Al binds at O–H and loses Me as CH₄", "what_changes": "the rest of the precursor", "about": "These values are gathered from the members' own records, and the series may have further members that aren't given here. A pair of members is compared in the methods that have both. The methods disagree on it if two put it in opposite orders, each by more than any stated margin, and it's otherwise too close to tell if one is within that margin. Signs are counted likewise. A percentage is null where the mean size is within the margin. Agreement between methods doesn't show that they're right.", "quantities": [{"quantity": "Al 2p3/2 binding energy from the clean face's vacuum level, in eV", "methods_and_checks": ["Plane-wave PAW DFT in VASP 6.6.1, as the difference of total energies with and without a core hole, corrected on a surface for the hole's periodic images. Each functional takes the same structure, which r²SCAN+rVV10 in our DFT code relaxed, mostly from a learned potential's proposal. Each element's binding energies are tied to one measured line, so the functionals' agreement on their size shows little, and it's their changes between members that test them. The runs have a frozen core, and on our test molecules r²SCAN's 2p shifts of Al, Si, P and S were on average 6 to 7% larger than all-electron PySCF's, by up to 0.6 eV, and some metals' were off by as large a share or more. A small shift whose initial- and final-state parts nearly cancel can be off by a larger one. A member with unlike atoms of an element gives the sort that its note names. Unless the quantity names an element, that atom can be of another element from one member to the next, as the one that binds comes first. Outside metals each face has its own zero, its vacuum level, so a change of binding energy between faces includes that of their potentials, and spectra wouldn't show it as it stands. Members can differ in their site and coverage, and their own records have the known errors."], "members": [{"member": "AlMe₂(OiPr) monomer", "note": "2p3/2 of Al in C4H10AlO, bonded to O and C, and to 2 O of the surface; its sort is unchecked against measurements", "r²SCAN": 77.83, "HSE06": 77.78, "PBEsol": 77.71}, {"member": "AlMe₃ monomer", "note": "2p3/2 of Al in C2H6Al, bonded to 2 C, and to 2 O of the surface; its sort is unchecked against measurements", "r²SCAN": 77.33, "HSE06": 77.26, "PBEsol": 77.24}], "agreement": {"margin": 0.1, "all methods": {"on_each_member's_sign": {"agree": 2, "disagree": 0}, "on_each_pair's_order": {"agree": 1, "disagree": 0}}, "HSE06 against r²SCAN": {"on_each_member's_sign": {"agree": 2, "disagree": 0}, "on_each_pair's_order": {"agree": 1, "disagree": 0}, "mean_difference": -0.06, "mean_absolute_difference_as_percent_of_the_mean_size": 0.1, "mean_absolute_difference_in_changes_between_members_as_percent_of_their_mean_size": 4.0}, "PBEsol against r²SCAN": {"on_each_member's_sign": {"agree": 2, "disagree": 0}, "on_each_pair's_order": {"agree": 1, "disagree": 0}, "mean_difference": -0.105, "mean_absolute_difference_as_percent_of_the_mean_size": 0.1, "mean_absolute_difference_in_changes_between_members_as_percent_of_their_mean_size": 6.0}}}, {"quantity": "C 1s binding energy from the clean face's vacuum level, in eV", "methods_and_checks": ["Plane-wave PAW DFT in VASP 6.6.1, as the difference of total energies with and without a core hole, corrected on a surface for the hole's periodic images. Each functional takes the same structure, which r²SCAN+rVV10 in our DFT code relaxed, mostly from a learned potential's proposal. Each element's binding energies are tied to one measured line, so the functionals' agreement on their size shows little, and it's their changes between members that test them. The runs have a frozen core, and on our test molecules r²SCAN's 2p shifts of Al, Si, P and S were on average 6 to 7% larger than all-electron PySCF's, by up to 0.6 eV, and some metals' were off by as large a share or more. A small shift whose initial- and final-state parts nearly cancel can be off by a larger one. A member with unlike atoms of an element gives the sort that its note names. Unless the quantity names an element, that atom can be of another element from one member to the next, as the one that binds comes first. Outside metals each face has its own zero, its vacuum level, so a change of binding energy between faces includes that of their potentials, and spectra wouldn't show it as it stands. Members can differ in their site and coverage, and their own records have the known errors."], "members": [{"member": "AlMe₂(OiPr) monomer", "note": "1s of C in C4H10AlO, bonded to H, O and 2 C; its sort is unchecked against measurements", "r²SCAN": 290.61, "HSE06": 290.66, "PBEsol": 290.63}, {"member": "AlMe₃ monomer", "note": "1s of C in C2H6Al, bonded to 3 H and Al; its sort is unchecked against measurements", "r²SCAN": 287.73, "HSE06": 287.76, "PBEsol": 287.84}], "agreement": {"margin": 0.1, "all methods": {"on_each_member's_sign": {"agree": 2, "disagree": 0}, "on_each_pair's_order": {"agree": 1, "disagree": 0}}, "HSE06 against r²SCAN": {"on_each_member's_sign": {"agree": 2, "disagree": 0}, "on_each_pair's_order": {"agree": 1, "disagree": 0}, "mean_difference": 0.04, "mean_absolute_difference_as_percent_of_the_mean_size": 0.0, "mean_absolute_difference_in_changes_between_members_as_percent_of_their_mean_size": 0.7}, "PBEsol against r²SCAN": {"on_each_member's_sign": {"agree": 2, "disagree": 0}, "on_each_pair's_order": {"agree": 1, "disagree": 0}, "mean_difference": 0.065, "mean_absolute_difference_as_percent_of_the_mean_size": 0.0, "mean_absolute_difference_in_changes_between_members_as_percent_of_their_mean_size": 3.1}}}]}